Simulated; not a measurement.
{"material": "amorphous SiO₂/largely crystalline HfO₂ with an oxide layer of 75% Na and 25% Ga", "family": "dipole layers between amorphous silica and largely crystalline hafnia", "design": {"dopant": "Ga", "codopant": "Na", "share": 75}, "added_cations_1e14_per_cm2": {"Ga": 1.81, "Na": 5.44}, "method": "Learned potentials made this structure. NEP89 quenched the two films, and PET-MAD relaxed them, and then, with every mass set to 25 u, melted the middle of the stack at 5000 K, held it at 3200 K for 4.5 ps, cooled it to 1400 K in 9 ps and then to 100 K, and relaxed it. r²SCAN at 500 eV (PAW, Γ point, dipole correction) then relaxed it for up to 12 steps, towards 0.12 eV/Å. Atoms tagged 0 stayed where the potentials put them, and those tagged 2 moved as one body. The undoped stacks' and crystalline oxides' values were calculated beforehand in the DFT code, with the same PAW files. A threshold shift is the vacuum step of a blank, which is the same stack with a layer of HfO₂, less this stack's.", "check_against_measurements": "This method missed its check: for six elements, differences between mean shifts were 0.32 V off, where 0.25 was allowed and predicting no change gives 0.44. That supports a large change's direction, and not its size. The other quantities are unchecked. No measured shift was compared for Ga. No measured shift was compared for Na.", "limits": "There is no silicon channel, gate metal or fixed charge, and the layer was put at the interface by hand. The potentials have no explicit long-range electrostatics. PET-MAD's energies favour large dipoles more than r²SCAN's do, so it probably exaggerates differences between layers. The slab's free faces can set its gap. The melt's height is fixed by an assumed volume for each oxide, which the added thickness mostly repeats.", "note": "This is one small glass. Its step scatters from glass to glass by 0.6 to 1.2 V, depending on the layer, so only the mean of many is a prediction. A state's shares are as the DFT code divides it among the atoms, and another division would give other shares.", "zero_of_the_shifts": "The blank only adds HfO₂ to HfO₂, which should shift nothing, yet its vacuum step lies 0.26 ± 0.05 V from that of the stack with no layer, for an unknown cause. So the zero of these shifts is unsure by about that much, and those from the blank were mostly more negative than the measured ones.", "threshold_shift_of_all_cells_V": {"mean": -1.174, "standard_error": 0.081, "cells": 125, "mean_from_the_stack_with_no_layer": -0.91}, "r2SCAN": {"vacuum_step_hafnia_less_silica_eV": -0.316, "slab_gap_eV": 3.422, "highest_filled_state_shares": {"O": 0.95, "Si": 0.03, "Hf": 0.0, "Na": 0.01, "Ga": 0.01}, "lowest_empty_state_shares": {"O": 0.4, "Si": 0.0, "Hf": 0.6, "Na": 0.0, "Ga": 0.0}, "threshold_shift_V": -0.738, "largest_force_left_eV_per_angstrom": 0.117, "dopants": {"Ga": {"effective_coordination_number": 3.9, "oxygen_bond_angstrom": 1.862, "share_of_its_oxygens_on_Si": 0.57, "share_of_its_oxygens_on_Hf": 0.57}, "Na": {"effective_coordination_number": 3.96, "oxygen_bond_angstrom": 2.37, "share_of_its_oxygens_on_Si": 0.86, "share_of_its_oxygens_on_Hf": 0.27}}, "Si_O_Si_bridges": 42, "oxygens_on_one_Si": 12, "O_O_bonds": 0}, "structure_from_the_learned_potentials": {"cell_angstrom": [10.5, 10.5, 28.0], "elements": "O Si O O O Si Si Si Si O O Si O O Si O O Si O O O Si O O O O O Si Si Si O O O O O Si O Si O Si O O O Si Si O O O Si Si O O Si O Si O O O O O O Si O O Si O O O O O O Si Hf O O Hf O Hf O Hf O O Hf O Hf O O O O O Hf Hf Hf O O Hf O O O Hf O Hf O Hf O O O O Hf Hf Hf Hf O Hf O O O Hf O O O O O Hf O Hf O O O O Hf O O O O Hf O O O O O Hf O O O Na Na Na Na O O Ga Ga Na Na O O O", "tags": "00010110100001111010110111100011010001011100000110011110100001100101011122221121112222111111222122112222111122111222211221212211111221112122221111111111111111", "positions_angstrom": [[9.705, 2.914, 5.151], [5.353, 4.503, 6.562], [2.316, 9.972, 5.676], [5.899, 3.85, 10.523], [0.91, 6.389, 7.492], [8.839, 6.278, 11.904], [5.236, 0.03, 11.57], [0.956, 6.766, 5.893], [2.223, 6.506, 10.993], [6.154, 0.969, 7.758], [7.594, 1.298, 5.589], [10.492, 2.656, 8.302], [0.578, 3.699, 7.206], [7.452, 9.014, 9.478], [4.7, 2.758, 10.842], [1.228, 7.206, 9.831], [2.255, 10.034, 10.068], [9.18, 1.547, 5.928], [5.292, 10.152, 9.997], [6.654, 5.392, 6.183], [1.039, 3.04, 11.688], [2.598, 9.158, 11.416], [1.204, 1.643, 8.68], [10.108, 10.406, 9.962], [7.541, 5.768, 12.724], [5.392, 1.618, 11.777], [9.828, 5.042, 11.556], [7.882, 5.614, 7.188], [3.874, 9.891, 6.213], [2.011, 6.292, 8.678], [1.804, 6.074, 12.45], [6.209, 6.386, 9.72], [5.508, 2.968, 6.045], [2.046, 3.904, 14.035], [10.183, 0.298, 5.578], [0.75, 9.684, 6.141], [4.953, 0.424, 5.51], [7.42, 7.475, 9.403], [9.308, 1.839, 7.526], [2.28, 2.893, 12.773], [8.443, 0.644, 13.726], [3.548, 3.396, 11.764], [0.666, 5.363, 5.069], [6.073, 1.426, 6.192], [3.725, 6.947, 6.375], [9.153, 5.271, 6.344], [5.13, 4.514, 8.183], [2.555, 5.29, 9.868], [10.082, 3.482, 11.27], [10.303, 4.247, 5.885], [4.221, 5.457, 5.918], [9.859, 3.242, 9.662], [0.973, 0.094, 9.208], [7.608, 3.182, 14.392], [6.265, 4.806, 9.287], [3.804, 10.355, 7.777], [8.983, 2.639, 12.145], [2.442, 7.147, 5.439], [4.506, 8.368, 6.138], [0.769, 9.697, 7.775], [0.193, 8.203, 5.676], [7.033, 10.318, 13.926], [6.481, 9.953, 12.409], [7.91, 7.113, 7.839], [4.909, 0.551, 8.726], [3.37, 7.676, 11.106], [7.689, 4.542, 8.409], [4.362, 1.957, 9.431], [3.37, 6.848, 7.971], [3.879, 9.882, 12.17], [8.581, 6.944, 10.446], [8.809, 2.258, 13.726], [0.944, 6.504, 22.492], [0.935, 2.502, 20.924], [0.943, 5.027, 21.108], [4.441, 1.25, 22.504], [5.733, 1.21, 17.791], [0.808, 7.157, 13.774], [2.693, 5.353, 22.924], [4.413, 10.185, 18.19], [0.562, 0.996, 18.045], [4.808, 8.099, 17.272], [6.191, 3.913, 21.398], [6.193, 0.102, 22.931], [0.94, 1.247, 22.504], [7.939, 10.28, 21.11], [6.583, 6.308, 18.709], [2.661, 3.76, 19.221], [2.879, 9.128, 19.28], [9.288, 6.256, 18.218], [6.3, 7.71, 15.75], [4.733, 7.093, 18.971], [7.942, 6.503, 22.495], [4.438, 7.751, 20.917], [0.941, 10.282, 21.103], [0.916, 2.804, 18.685], [2.69, 2.544, 22.878], [7.937, 2.503, 20.918], [1.298, 8.79, 12.256], [0.988, 9.676, 18.658], [6.194, 7.793, 22.872], [7.941, 1.252, 22.502], [4.442, 10.278, 21.115], [2.691, 3.911, 21.402], [9.715, 3.752, 19.272], [3.247, 9.964, 16.601], [0.965, 8.189, 17.398], [9.902, 5.341, 14.604], [6.191, 9.165, 21.4], [9.69, 9.168, 21.388], [6.353, 2.369, 16.195], [4.438, 2.823, 18.651], [4.463, 7.728, 14.78], [4.442, 6.498, 22.499], [2.685, 7.796, 22.869], [9.684, 2.547, 22.88], [7.937, 7.753, 20.91], [1.005, 6.149, 17.55], [2.929, 6.449, 18.12], [9.692, 5.358, 22.922], [4.441, 5.027, 21.109], [0.825, 4.059, 17.024], [9.692, 7.798, 22.859], [2.946, 8.021, 16.054], [4.438, 2.499, 20.919], [2.69, 9.164, 21.394], [4.8, 3.373, 16.737], [7.257, 8.827, 14.44], [1.579, 6.346, 15.679], [5.953, 8.898, 19.308], [8.073, 7.872, 18.719], [9.693, 0.103, 22.92], [6.192, 5.352, 22.923], [9.657, 9.104, 19.278], [1.629, 8.7, 14.734], [7.934, 4.58, 18.586], [2.687, 0.101, 22.923], [6.149, 3.804, 19.307], [7.941, 5.03, 21.107], [0.944, 7.752, 20.906], [6.188, 2.544, 22.873], [9.69, 3.915, 21.403], [7.796, 3.392, 17.09], [3.254, 1.229, 18.709], [2.415, 1.412, 13.279], [9.92, 8.232, 8.907], [3.801, 0.23, 14.429], [9.473, 9.442, 11.804], [5.305, 7.161, 12.532], [6.967, 5.909, 15.575], [10.139, 2.4, 14.622], [8.056, 5.085, 14.402], [0.581, 3.958, 15.092], [0.842, 0.349, 14.394], [8.1, 0.573, 9.27], [7.54, 8.586, 17.059], [9.578, 7.405, 12.813], [6.086, 0.753, 14.865]]}, "structure_after_r2SCAN": {"cell_angstrom": [10.5, 10.5, 28.0], "elements": "O Si O O O Si Si Si Si O O Si O O Si O O Si O O O Si O O O O O Si Si Si O O O O O Si O Si O Si O O O Si Si O O O Si Si O O Si O Si O O O O O O Si O O Si O O O O O O Si Hf O O Hf O Hf O Hf O O Hf O Hf O O O O O Hf Hf Hf O O Hf O O O Hf O Hf O Hf O O O O Hf Hf Hf Hf O Hf O O O Hf O O O O O Hf O Hf O O O O Hf O O O O Hf O O O O O Hf O O O Na Na Na Na O O Ga Ga Na Na O O O", "tags": "00010110100001111010110111100011010001011100000110011110100001100101011122221121112222111111222122112222111122111222211221212211111221112122221111111111111111", "positions_angstrom": [[9.705, 2.914, 5.151], [5.353, 4.503, 6.562], [2.316, 9.972, 5.676], [5.983, 3.774, 10.498], [0.91, 6.389, 7.492], [9.053, 6.095, 11.87], [5.394, -0.09, 11.498], [0.956, 6.766, 5.893], [2.315, 6.471, 10.97], [6.154, 0.969, 7.758], [7.594, 1.298, 5.589], [10.492, 2.656, 8.302], [0.578, 3.699, 7.206], [7.665, 8.864, 9.728], [4.827, 2.664, 10.851], [1.246, 7.168, 9.862], [2.31, 10.021, 10.044], [9.18, 1.547, 5.928], [5.424, 10.098, 9.905], [6.654, 5.392, 6.183], [1.224, 2.82, 11.577], [2.704, 9.116, 11.366], [1.204, 1.643, 8.68], [10.159, 10.4, 9.988], [7.766, 5.537, 12.676], [5.58, 1.502, 11.701], [10.135, 4.912, 11.617], [7.882, 5.614, 7.188], [3.874, 9.891, 6.213], [2.011, 6.292, 8.678], [2.065, 5.991, 12.45], [6.254, 6.336, 9.779], [5.508, 2.968, 6.045], [2.204, 3.73, 13.945], [10.183, 0.298, 5.578], [0.75, 9.684, 6.141], [4.953, 0.424, 5.51], [7.538, 7.347, 9.475], [9.308, 1.839, 7.526], [2.431, 2.708, 12.71], [8.665, 0.429, 13.577], [3.706, 3.296, 11.786], [0.666, 5.363, 5.069], [6.073, 1.426, 6.192], [3.725, 6.947, 6.375], [9.153, 5.271, 6.344], [5.13, 4.514, 8.183], [2.579, 5.258, 9.826], [10.274, 3.358, 11.245], [10.303, 4.247, 5.885], [4.221, 5.457, 5.918], [9.9, 3.257, 9.657], [1.007, 0.092, 9.21], [7.822, 2.938, 14.305], [6.282, 4.773, 9.284], [3.804, 10.355, 7.777], [9.169, 2.506, 12.085], [2.442, 7.147, 5.439], [4.506, 8.368, 6.138], [0.769, 9.697, 7.775], [0.193, 8.203, 5.676], [7.257, 10.098, 13.806], [6.625, 9.802, 12.321], [7.91, 7.113, 7.839], [4.909, 0.551, 8.726], [3.46, 7.643, 10.987], [7.689, 4.542, 8.409], [4.37, 1.918, 9.453], [3.37, 6.848, 7.971], [4.024, 9.799, 12.086], [8.725, 6.624, 10.366], [9.029, 2.036, 13.635], [1.373, 6.146, 22.347], [1.365, 2.144, 20.779], [1.373, 4.67, 20.963], [4.871, 0.892, 22.36], [6.111, 0.919, 17.695], [1.006, 6.976, 13.776], [3.123, 4.996, 22.779], [4.807, 9.875, 18.076], [0.939, 0.686, 17.887], [5.208, 7.828, 17.121], [6.621, 3.556, 21.253], [6.623, -0.256, 22.786], [1.37, 0.889, 22.359], [8.369, 9.923, 20.965], [6.991, 5.995, 18.584], [3.067, 3.449, 19.083], [3.308, 8.78, 19.143], [9.707, 5.95, 18.104], [6.642, 7.457, 15.598], [5.146, 6.787, 18.813], [8.372, 6.145, 22.35], [4.868, 7.393, 20.772], [1.371, 9.924, 20.958], [1.324, 2.479, 18.548], [3.12, 2.186, 22.734], [8.366, 2.146, 20.774], [1.436, 8.714, 12.239], [1.407, 9.391, 18.543], [6.624, 7.436, 22.727], [8.371, 0.894, 22.358], [4.872, 9.921, 20.97], [3.121, 3.554, 21.258], [10.129, 3.418, 19.139], [3.622, 9.672, 16.5], [1.375, 7.889, 17.315], [10.12, 5.134, 14.58], [6.621, 8.807, 21.255], [10.12, 8.81, 21.244], [6.698, 2.105, 16.106], [4.833, 2.496, 18.548], [4.794, 7.436, 14.631], [4.872, 6.14, 22.354], [3.115, 7.438, 22.724], [10.114, 2.19, 22.736], [8.367, 7.395, 20.765], [1.393, 5.853, 17.453], [3.35, 6.154, 17.934], [10.122, 5.001, 22.777], [4.871, 4.669, 20.964], [1.175, 3.772, 16.916], [10.122, 7.441, 22.714], [3.315, 7.727, 15.937], [4.868, 2.142, 20.774], [3.12, 8.807, 21.25], [5.152, 3.091, 16.642], [7.55, 8.607, 14.273], [1.872, 6.085, 15.566], [6.372, 8.58, 19.157], [8.485, 7.568, 18.562], [10.123, -0.254, 22.775], [6.622, 4.994, 22.778], [10.074, 8.79, 19.136], [1.952, 8.465, 14.686], [8.346, 4.268, 18.471], [3.117, -0.256, 22.778], [6.562, 3.475, 19.17], [8.371, 4.673, 20.962], [1.374, 7.395, 20.761], [6.618, 2.187, 22.728], [10.12, 3.558, 21.258], [8.188, 3.098, 16.964], [3.618, 0.904, 18.607], [2.593, 1.227, 13.205], [9.962, 8.222, 8.934], [4.006, 0.076, 14.385], [9.643, 9.314, 11.804], [5.363, 6.775, 12.428], [7.231, 5.631, 15.527], [10.353, 2.17, 14.532], [8.295, 4.83, 14.329], [0.784, 3.731, 15.042], [1.067, 0.098, 14.329], [8.108, 0.472, 9.34], [7.969, 8.254, 16.882], [9.783, 7.242, 12.75], [6.342, 0.503, 14.789]]}, "run_times": ["melt and quench of 2 cells with the learned potential PET-MAD, 64 runs (158 atoms): 2,685 to 6,241 s each on 4 vCPUs (AMD EPYC, Intel Xeon).", "r²SCAN relaxation, 125 runs (158 atoms): 138 to 780 s each on 16 vCPUs (AMD EPYC, Intel Xeon).", "HSE06 single point, 4 runs (158 atoms): 514 to 1,085 s each on 16 vCPUs (AMD EPYC, Intel Xeon)."]}